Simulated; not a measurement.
{"formula": "CuInGa4Te8", "space_group": "P-42m", "property": "electric field gradients and quadrupole couplings", "method": {"name": "r²SCAN+rVV10", "program": "dft", "known_error": "In our tests on 74 crystals, 83 quadrupole couplings of various elements lay typically 10% from the measured ones, and within 25% four times in five, though small ones can be far off."}, "notes": ["The gradients are for atoms at rest. Vzz is the tensor's principal value of largest size. A coupling is the size of eQVzz/h, for the isotope's tabulated quadrupole moment Q (Stone, IAEA, INDC(NDS)-0833, 2021). A site's number counts its element's sites in the structure's order.", "Spin–orbit coupling is left out, which can move the gradients at and beside In and Te. In our tests it moved some heavy elements' by next to nothing, and Bi's in Bi₂Se₃ by over half.", "The remaining notes are on the crystal's structure and ground state.", "r²SCAN+rVV10 puts Cu's and Ag's filled d levels too high, so such a compound's gap is typically 0.6 to 1.1 eV too narrow, and can close.", "With spin–orbit coupling a gap in r²SCAN+rVV10 is usually too narrow, so it needn't be nearer the real one than the gap without."], "values": {"sites": {"Cu": {"Vzz_1e21_V_per_m2": -1.17, "asymmetry": 0.0, "Vzz_axis": "along c", "isotope": "63Cu", "quadrupole_coupling_size_MHz": 6.2, "highest_NQR_line_MHz": 3.1}, "In": {"Vzz_1e21_V_per_m2": -0.87, "asymmetry": 0.0, "isotope": "115In", "quadrupole_coupling_size_MHz": 16.2, "highest_NQR_line_MHz": 2.69}, "Ga": {"Vzz_1e21_V_per_m2": -3.67, "asymmetry": 0.69, "isotope": "69Ga", "quadrupole_coupling_size_MHz": 15.2, "highest_NQR_line_MHz": 8.16}, "Te1": {"Vzz_1e21_V_per_m2": -25.5, "asymmetry": 0.19}, "Te2": {"Vzz_1e21_V_per_m2": -43.0, "asymmetry": 0.48}}}, "structure": {"cell": {"a": 5.932, "c": 12.141}, "sites": [["Cu", "1a", 0, 0, 0], ["In", "1b", 0.5, 0.5, 0.5], ["Ga", "4m", 0, 0.5, 0.2377], ["Te", "4n", 0.2207, 0.2207, 0.3743], ["Te", "4n", 0.2622, 0.2622, 0.8902]], "relaxed_in": "r²SCAN+rVV10", "starting_structure": "a calculated one, made by putting other elements into a structure from the Materials Project or the Crystallography Open Database and relaxing it with the learned potential PET-OMat"}, "ground_state": {"method": "r²SCAN+rVV10", "program": "dft", "energy_above_hull_meV_per_atom": 11, "magnetic_order": "none"}, "notes_on_the_results": {"notes": ["By Löwdin's projections, Cu's d orbitals hold 9.82 electrons, and dxy + dx²−y² − (dxz + dyz)/2 − dz² is −0.03, with z along the axis of Vzz. These counts move charge from anions to cations, so they compare only between sites with like neighbours, and to about 0.03 electron. A positive imbalance makes Vzz more positive, but uneven p orbitals, which aren't counted, often outweigh it."]}, "run_times": {"this_property": ["r²SCAN+rVV10 single point with electric field gradients (14 atoms, 100 k-points): 36 s on 4 vCPUs (AMD EPYC).", "r²SCAN+rVV10 single point (14 atoms, 100 k-points): 53 s on 4 vCPUs (AMD EPYC).", "Together these used 5.9 vCPU-minutes."]}}